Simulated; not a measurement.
{"conductor": "RhAl (CsCl type)", "space_group": "Pm-3m (221)", "shape": "a free-standing (110) film", "atoms_in_the_bare_cut's_repeat": "Al11Rh11", "nominal_thickness_nm_at_r²SCAN's_lattice": 2.32, "series": ["The (110) films of RhAl (CsCl type)"], "about": "The ballistic conductance counts the channels that are open along the current, with the atoms at rest. It's the most that this perfect periodic structure could pass, with ideal contacts, and isn't a resistivity: a real line conducts far less once it's longer than a mean free path, and roughness can scatter its surface's states most.", "method": "Plane-wave PAW DFT in VASP, in r²SCAN, PBEsol, RPBE and PBEsol+SOC, at 450 eV, with the datasets Al and Rh_pv, about 15 Å of vacuum and no dipole correction. The structure is r²SCAN's, and in PBEsol and RPBE it's scaled evenly to that method's own bulk volume, without being relaxed again. PBEsol+SOC adds spin–orbit coupling to PBEsol's converged potential, without further self-consistency. The self-consistent run, which gives the work function, has a Gaussian smearing of 0.06 eV, and k-points that span 60 Å or more. In its fixed potential we took the bands and their slopes at 176 k-points in r²SCAN. Our own script then continued each level linearly across its cell of that mesh, found the chemical potential at 300 K, and averaged the number of open channels over the electrons' energies. The bulk's values are calculated likewise, along the same direction. The nominal thickness is that of a layer that holds the conductor's atoms at the bulk's mean volume for an atom. The excess energy is at 0 K, over as much of the bulk crystal as its atoms make. 1 fΩ m² is 10⁻¹⁵ Ω m², and one quantum is 77.5 µS.", "structure_found_by": "It's a flat cut through the crystal. It keeps r²SCAN's bulk lattice along its plane, in the shortest repeat. PBEsol relaxed all its atoms, both as cut and from a shaken start with no symmetry. The shaken one ended no lower, to within 7 meV, so r²SCAN then relaxed the other. Longer repeats and other packings weren't searched, so it needn't be the lowest form, and a real film might reconstruct or break up. r²SCAN's relaxation has 0.1 eV of smearing, and k-points that span 40 Å or more. With those it also tried a start with parallel moments and one with mixed signs. No moment of 0.1 μB stayed that lowers the cell by 3 meV, so the final runs start with no spin.", "tests": "Our sums gave free electrons' exact conductance within 1% in one, two and three dimensions, but they can miscount at a node or a small gap, usually upwards, unless the mesh there is very fine. Several metals' bulk conductances are within about 1% of those that a second code, our DFT code, gave by another method, and CoSi's and CuAl2's within 3%. A finer mesh moved most tested bulks' by at most about 1%. In seven films, of Cu, Ru, Mo, NiAl, MoP, CoSi and NbAs, a cutoff of 600 eV, 5 Å more vacuum, denser k-points or a finer mesh for the bands moved r²SCAN's conductance by at most 1.1%, its excess energy by 0.4% and its work function by 0.03 eV (0.7%). ", "lab_check": "The conductance hasn't been checked against measurements. The work functions missed our check, on 24 clean faces of ten elements, in films of 1.5 nm or more, against Derry, Kern and Worth's recommended values (as arXiv:1902.07811 quotes them). On average r²SCAN's were 0.28 eV (5.9%) off, PBEsol's 0.20 eV (4.2%) and RPBE's 0.41 eV (8.7%), mostly too low, where our mark was 5%. Their changes between faces were 38 to 43% off, against a mark of 35%, though about 89% had the right sign.", "results": {"r²SCAN": {"ballistic_conductance_along": {"[001]": {"in_quanta_of_2e2_over_h_per_nm_of_width": 15.3, "per_area_of_the_cross_section_per_fOhm_m2": 0.511, "the_bulk's_per_fOhm_m2": 0.469, "over_the_bulk's": 1.09, "quanta_with_the_chemical_potential_shifted_by_eV": {"-0.2": 14.0, "-0.1": 14.9, "+0.1": 15.7, "+0.2": 16.2}, "conductivity_over_the_bulk's_if_all_states_had_one_lifetime": 0.92}, "[1-10]": {"in_quanta_of_2e2_over_h_per_nm_of_width": 10.6, "per_area_of_the_cross_section_per_fOhm_m2": 0.354, "the_bulk's_per_fOhm_m2": 0.412, "over_the_bulk's": 0.861, "quanta_with_the_chemical_potential_shifted_by_eV": {"-0.2": 10.3, "-0.1": 10.3, "+0.1": 11.0, "+0.2": 12.4}, "conductivity_over_the_bulk's_if_all_states_had_one_lifetime": 0.752}}, "density_of_states_at_the_chemical_potential_per_eV_and_atom_of_the_conductor": 0.243, "the_bulk's_density_of_states": 0.217, "work_function_eV": 4.95, "excess_energy_eV_per_atom": 0.14, "excess_energy_per_nominal_surface_J_m2": 1.96}, "PBEsol": {"lengths_scaled_by": 0.9982, "ballistic_conductance_along": {"[001]": {"in_quanta_of_2e2_over_h_per_nm_of_width": 15.4, "per_area_of_the_cross_section_per_fOhm_m2": 0.515, "the_bulk's_per_fOhm_m2": 0.482, "over_the_bulk's": 1.07, "quanta_with_the_chemical_potential_shifted_by_eV": {"-0.2": 14.5, "-0.1": 15.3, "+0.1": 15.9, "+0.2": 16.3}, "conductivity_over_the_bulk's_if_all_states_had_one_lifetime": 0.892}, "[1-10]": {"in_quanta_of_2e2_over_h_per_nm_of_width": 10.6, "per_area_of_the_cross_section_per_fOhm_m2": 0.355, "the_bulk's_per_fOhm_m2": 0.423, "over_the_bulk's": 0.84, "quanta_with_the_chemical_potential_shifted_by_eV": {"-0.2": 10.4, "-0.1": 10.4, "+0.1": 11.4, "+0.2": 13.4}, "conductivity_over_the_bulk's_if_all_states_had_one_lifetime": 0.73}}, "density_of_states_at_the_chemical_potential_per_eV_and_atom_of_the_conductor": 0.257, "the_bulk's_density_of_states": 0.233, "work_function_eV": 4.98, "excess_energy_eV_per_atom": 0.143, "excess_energy_per_nominal_surface_J_m2": 2.02}, "RPBE": {"lengths_scaled_by": 1.0138, "ballistic_conductance_along": {"[001]": {"in_quanta_of_2e2_over_h_per_nm_of_width": 15.3, "per_area_of_the_cross_section_per_fOhm_m2": 0.505, "the_bulk's_per_fOhm_m2": 0.479, "over_the_bulk's": 1.05, "quanta_with_the_chemical_potential_shifted_by_eV": {"-0.2": 13.8, "-0.1": 15.0, "+0.1": 15.8, "+0.2": 16.7}, "conductivity_over_the_bulk's_if_all_states_had_one_lifetime": 0.878}, "[1-10]": {"in_quanta_of_2e2_over_h_per_nm_of_width": 10.7, "per_area_of_the_cross_section_per_fOhm_m2": 0.354, "the_bulk's_per_fOhm_m2": 0.42, "over_the_bulk's": 0.843, "quanta_with_the_chemical_potential_shifted_by_eV": {"-0.2": 10.3, "-0.1": 10.4, "+0.1": 11.6, "+0.2": 14.0}, "conductivity_over_the_bulk's_if_all_states_had_one_lifetime": 0.739}}, "density_of_states_at_the_chemical_potential_per_eV_and_atom_of_the_conductor": 0.278, "the_bulk's_density_of_states": 0.254, "work_function_eV": 4.75, "excess_energy_eV_per_atom": 0.117, "excess_energy_per_nominal_surface_J_m2": 1.6}, "PBEsol+SOC": {"lengths_scaled_by": 0.9982, "ballistic_conductance_along": {"[001]": {"in_quanta_of_2e2_over_h_per_nm_of_width": 15.2, "per_area_of_the_cross_section_per_fOhm_m2": 0.51, "the_bulk's_per_fOhm_m2": 0.478, "over_the_bulk's": 1.07, "quanta_with_the_chemical_potential_shifted_by_eV": {"-0.2": 14.2, "-0.1": 15.1, "+0.1": 15.8, "+0.2": 16.3}, "conductivity_over_the_bulk's_if_all_states_had_one_lifetime": 0.887}, "[1-10]": {"in_quanta_of_2e2_over_h_per_nm_of_width": 10.4, "per_area_of_the_cross_section_per_fOhm_m2": 0.348, "the_bulk's_per_fOhm_m2": 0.422, "over_the_bulk's": 0.824, "quanta_with_the_chemical_potential_shifted_by_eV": {"-0.2": 10.4, "-0.1": 10.2, "+0.1": 11.3, "+0.2": 13.1}, "conductivity_over_the_bulk's_if_all_states_had_one_lifetime": 0.709}}, "density_of_states_at_the_chemical_potential_per_eV_and_atom_of_the_conductor": 0.257, "the_bulk's_density_of_states": 0.234}}, "agreement_on_the_conductance_per_area": {"[001]": {"range_across_methods_as_percent_of_their_mean": 2, "it_is": "above the bulk's in every method"}, "[1-10]": {"range_across_methods_as_percent_of_their_mean": 2, "it_is": "below the bulk's in every method"}}, "inside_the_film": {"about": "In r²SCAN. The shares of the conductance along [001] weigh each state by its projections on the atoms' spheres, which favour d orbitals.", "layers": 11, "spacings_of_the_top_layers_in_the_bulk_and_here_A": [[2.105, 2.11], [2.105, 2.104], [2.105, 2.107]], "percent_of_the_conductance_by_layer_from_the_top": [["AlRh", 15.1], ["AlRh", 9.5], ["AlRh", 7.4], ["AlRh", 7.0], ["AlRh", 7.3], ["AlRh", 7.2], ["AlRh", 7.3], ["AlRh", 7.0], ["AlRh", 7.4], ["AlRh", 9.5], ["AlRh", 15.1]]}, "structure_in_r²SCAN": {"repeat_A": [[2.9774, 0.0, 0.0], [0.0, 4.2107, 0.0]], "currents'_directions": {"[001]": [1.0, 0.0, 0.0], "[1-10]": [0.0, 1.0, 0.0]}, "atoms_A": [["Al", 1.489, 2.105, 7.425], ["Rh", 0.0, 0.0, 7.602], ["Al", 1.489, 0.0, 9.583], ["Rh", 0.0, 2.105, 9.665], ["Al", 1.489, 2.105, 11.714], ["Rh", 0.0, 0.0, 11.742], ["Al", 1.489, 0.0, 13.825], ["Rh", 0.0, 2.105, 13.845], ["Al", 1.489, 2.105, 15.941], ["Rh", 0.0, 0.0, 15.944], ["Al", 1.489, 0.0, 18.05], ["Rh", 0.0, 2.105, 18.05], ["Al", 1.489, 2.105, 20.159], ["Rh", 0.0, 0.0, 20.156], ["Al", 1.489, 0.0, 22.275], ["Rh", 0.0, 2.105, 22.255], ["Al", 1.489, 2.105, 24.386], ["Rh", 0.0, 0.0, 24.358], ["Al", 1.489, 0.0, 26.517], ["Rh", 0.0, 2.105, 26.435], ["Al", 1.489, 2.105, 28.675], ["Rh", 0.0, 0.0, 28.498]]}, "run_times": ["r²SCAN relaxation of a bulk crystal, in VASP, 2 runs (2 atoms): 19 to 41 s each on 16 vCPUs (AMD EPYC, Intel Xeon).", "r²SCAN bands of a bulk crystal, in VASP (2 atoms): 330 s on 16 vCPUs (AMD EPYC).", "PBEsol relaxation of a bulk crystal, in VASP, 2 runs (2 atoms): 8 to 13 s each on 16 vCPUs (AMD EPYC).", "PBEsol bands of a bulk crystal, in VASP (2 atoms): 99 s on 16 vCPUs (AMD EPYC).", "RPBE relaxation of a bulk crystal, in VASP, 2 runs (2 atoms): 7 to 17 s each on 16 vCPUs (Intel Xeon).", "RPBE bands of a bulk crystal, in VASP (2 atoms): 109 s on 16 vCPUs (AMD EPYC).", "PBEsol bands with spin–orbit coupling of a bulk crystal, in VASP (2 atoms): 433 s on 16 vCPUs (AMD EPYC).", "PBEsol relaxation of a film, in VASP, 2 runs (22 atoms): 749 to 1,328 s each on 16 vCPUs (AMD EPYC).", "r²SCAN relaxation of a film, in VASP (22 atoms): 3,149 s on 16 vCPUs (Intel Xeon).", "r²SCAN single point of a film, in VASP, 2 runs (22 atoms): 2,017 to 3,326 s each on 16 vCPUs (AMD EPYC, Intel Xeon).", "r²SCAN bands of a film, in VASP (22 atoms): 2,816 s on 16 vCPUs (Intel Xeon).", "r²SCAN single point of a bulk crystal, in VASP (2 atoms): 133 s on 16 vCPUs (Intel Xeon).", "PBEsol bands of a film, in VASP (22 atoms): 1,394 s on 16 vCPUs (Intel Xeon).", "PBEsol single point of a bulk crystal, in VASP (2 atoms): 116 s on 16 vCPUs (Intel Xeon).", "RPBE bands of a film, in VASP (22 atoms): 1,606 s on 16 vCPUs (AMD EPYC).", "RPBE single point of a bulk crystal, in VASP (2 atoms): 53 s on 16 vCPUs (Intel Xeon).", "PBEsol bands with spin–orbit coupling of a film, in VASP (22 atoms): 8,031 s on 16 vCPUs (Intel Xeon)."]}